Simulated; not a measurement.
{"formula": "Ca3Zn", "space_group": "Pnma", "property": "optical response and colour of a metal", "method": {"name": "r²SCAN", "program": "dft", "known_error": "In our tests on 21 metals, its reflectance near 633 nm missed the measured one by 4 percentage points in the median, but by 19 to 28 in copper, TiN and AuAl₂, and in an earlier test by 38 in VN."}, "notes": ["The spectrum is that of independent particles, without local fields or spin–orbit coupling. The free electrons' damping isn't calculated, but taken as 0.1 eV. The transitions between bands are smeared by 0.1 eV, and their lifetimes, which would smooth peaks and dips, are left out.", "A reflectance is a flat surface's at normal incidence, and the colour is that of its mirror reflection in daylight. They and ε are means over polarisations. The film is free-standing and has that mean ε, and the sunlight is AM1.5G. The sphere is far smaller than the wavelength, and a value for a range is a mean over photon energy.", "The lowest plasmon is taken as the first energy at which ε₁ rises through zero with an ε₂ under 2, or under 5 if that zero is sharp. The strongest peak of energy loss can lie far higher."], "structure": {"cell": {"a": 7.916, "b": 10.221, "c": 6.805}, "sites": [["Ca", "4c", 0.0335, 0.25, 0.1371], ["Ca", "8d", 0.1772, 0.0625, 0.66], ["Zn", "4c", 0.381, 0.25, 0.9435]], "relaxed_in": "r²SCAN", "starting_structure": "a guess, made by putting other elements into another crystal's structure, and relaxing or resizing it with learned potentials"}, "values": {"unscreened_plasma_energy_of_free_electrons_eV": 2.63, "least_unscreened_plasma_energy_over_polarisations_eV": 2.43, "polarisation_of_plasmon_and_onset": "along a", "lowest_plasmon_eV": 3.88, "interband_onset_eV": null, "width_of_clear_window_above_plasmon_eV": 0.0, "reflectance_percent": {"450 nm": 66, "550 nm": 71, "633 nm": 74, "650 nm": 75}, "permittivity_at_633_nm": {"ε1": -9.0, "ε2": 5.4}, "interband_ε2": {"0.5 eV": 96, "0.75 eV": 46, "1 eV": 25, "1.25 eV": 13, "1.5 eV": 9.3, "2 eV": 5.1, "3 eV": 1.9, "5 eV": 3.2}, "plasmonic_quality_−ε1/ε2_at_633_nm": 1.7, "colour_CIELAB": {"L*": 87, "a*": 1, "b*": 4, "C*": 4}, "sunlight_absorbed_by_an_opaque_piece_percent": 25, "daylight_through_a_10_nm_film_percent": 57, "width_of_hyperbolic_range_eV": 0.0, "absorption_of_a_small_sphere_in_water_um2_per_um3": {"400 to 700 nm": 70, "700 to 1350 nm": 4.9}, "mean_interband_ε2_from_800_to_2500_nm": 32}, "ground_state": {"method": "r²SCAN", "program": "dft", "energy_above_hull_meV_per_atom": 5, "magnetic_order": "none"}, "notes_on_the_results": {"notes": ["The free electrons' plasma energy is 2.63 eV (2.7 along a, 2.4 along b and 2.7 along c). The plasmon is given for light polarised along a, where the crystal conducts best. With the transitions between bands, the lowest plasmon lies at 3.88 eV, where that polarisation's ε₁ rises through zero and ε₂, with the free electrons' part, is 1.3. By axis, the lowest plasmons are: 3.88 eV along a, 4.03 eV along b and 3.85 eV along c.", "Up to 8 eV, the mean ε₂ of the transitions between bands has a local peak of 4.0 at 5.5 eV. For light polarised along a, the ε₂ of the transitions between bands is already over 1 at 0.3 eV, the lowest energy that is looked at, so no onset is given. It is over 1 at the plasmon, so no clear window, in which it would stay under 1, opens there.", "At 633 nm, depending on the polarisation, it reflects 71% along a, 76% along b and 75% along c, a contrast of 6 points by the unrounded values.", "Between 0.5 and 5 eV, a small sphere of it in water absorbs with its most prominent peak at 3.07 eV, where its cross-section for each volume is 167 μm² per μm³ and ε is −3.3 + 1.7i for the polarisation that absorbs most. The sphere's plasmon needs ε₁ near −3.5 and a small ε₂.", "From 5.36 eV to 5.61 eV, ε₁ is negative for one polarisation and positive for another, and that is the widest of several such stretches. But to count as hyperbolic it has to be larger in size than ε₂ in both, and no such range is 0.05 eV wide. Within that stretch it comes nearest at 5.49 eV, where ε is −0.63 + 3.9i along a, 0.69 + 4.3i along b and −0.44 + 3.8i along c."]}, "run_times": {"this_property": ["r²SCAN single point with independent-particle optics (16 atoms, 120 k-points, 60-point k-mesh for the optics, 292 bands, k·p interpolation between the k-points): 88 s on 16 vCPUs (AMD EPYC)."]}}